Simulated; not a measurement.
{"material": "Hg₀.₃₁₂₅Zn₀.₅Cd₀.₁₈₇₅S₀.₈₇₅Te₀.₁₂₅/AlAs₀.₆₈₇₅P₀.₁₈₇₅Sb₀.₁₂₅ on GaAs(110)", "family": "junctions between semiconductors of different families", "design": {"substrate": "GaAs", "face": "110", "first": "Hg0.3125Zn0.5Cd0.1875S0.875Te0.125", "second": "AlAs0.6875P0.1875Sb0.125"}, "junction": "Hg₀.₃₁₂₅Zn₀.₅Cd₀.₁₈₇₅S₀.₈₇₅Te₀.₁₂₅/AlAs₀.₆₈₇₅P₀.₁₈₇₅Sb₀.₁₂₅ on GaAs(110)", "substrate": "GaAs", "face": "110", "method": "VASP. Each layer is strained to the substrate's lattice and relaxed in r²SCAN+rVV10. Its band edges are HSE06's, plus the shift that spin–orbit coupling gives the valence edge in r²SCAN. A superlattice of the two, relaxed in r²SCAN, lines them up. An alloy's conduction edge is the centre of its lowest unfolded valley. Its valence edge comes from the centre of its cell's three top levels, split again by the standard three-band formula, with its parents' calculated splitting under this strain and the cell's own strength of spin–orbit coupling.", "check_against_measurements": {"summary": "Against 14 measured junctions between families, the barrier for holes missed by 0.38 eV on average and by up to 0.75. Ten have germanium or its tin alloy as one side, six of them from one laboratory, and all ten steps came out too large in size. Only two join a III–V to a II–VI, and both came out about 0.2 eV too small. The other two, with silicon and copper chloride, came out 0.6 eV too small, and silicon-rich layers were left out of these rules after that was seen. Ten were measured on (001), where the offset depends on the interface's make-up, and all were calculated on (110). Barriers for electrons missed by 0.34 on average, their changes were no better than predicting none, and the gaps weren't scored.", "properties": {"barrier for holes": {"bar": "missed, with values 0.38 eV off on average against a bar of 0.34, though its error in a change is 0.17 where predicting no change has 0.49", "least_change_taken_as_resolved": "0.65 eV"}}, "failed": {"barrier for electrons": "an error in a change of 0.34 eV, against a bar of 0.17 and 0.33 for predicting no change"}}, "limits": "The atoms are at rest and the interfaces abrupt. Each layer is taken as coherent and uniform, whether or not it could be grown so. This method's gaps are mostly too small, by up to about 0.3 eV in cubic III–V compounds, 0.5 in cubic II–VI ones and 0.9 in ZnO, so it can close a narrow gap that is really open. Real interfaces between families mix and dope each other, which is left out. Against the centre of the top levels in cells of 256 atoms, in r²SCAN without spin–orbit coupling, an alloy's valence edge was mostly within 0.04 eV, but up to 0.12 too low in alloys of very unlike anions, whose highest, partly localised level lay up to 0.18 above it. The small cell also mixes the valleys, so the conduction edge can lie 0.3 eV above the cell's lowest level, and is then uncertain by about 0.1.", "definition": "A barrier is the step in energy that a carrier meets in passing from the first layer into the second, as the mean of the superlattice's two interfaces. For electrons it is the second layer's conduction edge less the first's, and for holes the first layer's valence edge less the second's.", "barriers_eV": {"HSE06": {"electrons": 0.809, "holes": -0.571}, "HSE06 with spin–orbit coupling": {"electrons": 0.809, "holes": -0.586}}, "alignment_as_calculated": "of type II, with electrons in the first layer and holes in the second, whose edges lie 0.86 eV apart, though its smaller barrier is near enough to zero for the method's error to change the type", "first_layer": {"material": "Hg0.3125Zn0.5Cd0.1875S0.875Te0.125", "cell": "one special quasirandom structure of 32 atoms", "unstrained_a_by_Vegards_law_A": 5.716, "mean_strain_in_plane_percent": -1.14, "strain_along_growth_axis_percent": 0.69, "mean_tensile_stress_in_plane_GPa": -1.1, "mean_bond_lengths_A": {"Cd–S": 2.529, "Cd–Te": 2.738, "Hg–S": 2.553, "Hg–Te": 2.726, "Zn–S": 2.348, "Zn–Te": 2.57}, "band_gap_eV": {"HSE06": 1.535, "HSE06 with spin–orbit coupling": 1.443}, "HSE06_valleys_above_conduction_edge_eV": {"Γ": [0.0], "L": [1.7, 1.61, 1.6, 1.42], "X": [2.19, 2.27, 1.98], "Δ": [2.26, 2.35, 2.07]}, "splitting_of_top_two_valence_bands_from_its_parents_under_this_strain_eV": 0.057, "small_cells_own_highest_level_above_the_valence_edge_eV": 0.091, "structure_before_relaxing": {"cell_A": [[7.992, 0.0, 0.0], [0.0, 11.302, 0.0], [0.0, 0.0, 8.139]], "symbols": ["Hg", "S", "Zn", "S", "Hg", "S", "Cd", "Te", "Zn", "Te", "Hg", "S", "Hg", "S", "Cd", "S", "Zn", "S", "Zn", "S", "Cd", "S", "Zn", "S", "Zn", "S", "Zn", "S", "Zn", "S", "Hg", "S"], "positions_A": [[0.0, 0.0, 1.017], [0.0, 1.413, 3.052], [1.998, 2.826, 3.052], [1.998, 4.238, 1.017], [0.0, 0.0, 5.087], [0.0, 1.413, 7.122], [1.998, 2.826, 7.122], [1.998, 4.238, 5.087], [0.0, 5.651, 1.017], [0.0, 7.064, 3.052], [1.998, 8.476, 3.052], [1.998, 9.889, 1.017], [0.0, 5.651, 5.087], [0.0, 7.064, 7.122], [1.998, 8.476, 7.122], [1.998, 9.889, 5.087], [3.996, 0.0, 1.017], [3.996, 1.413, 3.052], [5.994, 2.826, 3.052], [5.994, 4.238, 1.017], [3.996, 0.0, 5.087], [3.996, 1.413, 7.122], [5.994, 2.826, 7.122], [5.994, 4.238, 5.087], [3.996, 5.651, 1.017], [3.996, 7.064, 3.052], [5.994, 8.476, 3.052], [5.994, 9.889, 1.017], [3.996, 5.651, 5.087], [3.996, 7.064, 7.122], [5.994, 8.476, 7.122], [5.994, 9.889, 5.087]]}, "structure_after_relaxing": {"cell_A": [[7.992, 0.0, 0.0], [0.0, 11.302, 0.0], [0.0, 0.0, 8.139]], "symbols": ["Hg", "S", "Zn", "S", "Hg", "S", "Cd", "Te", "Zn", "Te", "Hg", "S", "Hg", "S", "Cd", "S", "Zn", "S", "Zn", "S", "Cd", "S", "Zn", "S", "Zn", "S", "Zn", "S", "Zn", "S", "Hg", "S"], "positions_A": [[-0.055, -0.096, 1.052], [-0.031, 1.656, 2.951], [2.015, 2.799, 2.835], [2.036, 4.344, 1.1], [-0.041, 0.135, 4.977], [-0.178, 1.475, 7.153], [2.01, 2.689, 7.341], [2.131, 4.136, 5.02], [-0.025, 5.458, 0.907], [-0.124, 7.111, 2.896], [2.205, 8.504, 3.1], [2.171, 10.03, 1.007], [-0.154, 5.616, 5.181], [-0.012, 6.986, 7.3], [2.073, 8.411, 7.178], [2.028, 9.961, 5.171], [4.032, 0.11, 1.041], [4.013, 1.542, 2.874], [5.961, 2.898, 2.981], [5.984, 4.194, 0.981], [4.011, 0.211, 5.041], [4.158, 1.387, 7.269], [5.952, 2.862, 7.16], [5.852, 4.016, 5.091], [4.07, 5.589, 1.036], [4.177, 6.892, 3.048], [5.776, 8.581, 3.045], [5.779, 9.909, 1.153], [4.196, 5.661, 5.075], [4.034, 6.799, 7.139], [5.936, 8.519, 7.15], [5.923, 9.843, 4.976]]}}, "second_layer": {"material": "AlAs0.6875P0.1875Sb0.125", "cell": "one special quasirandom structure of 32 atoms", "unstrained_a_by_Vegards_law_A": 5.69, "mean_strain_in_plane_percent": -0.69, "strain_along_growth_axis_percent": 0.41, "mean_tensile_stress_in_plane_GPa": -1.1, "mean_bond_lengths_A": {"Al–As": 2.452, "Al–P": 2.392, "Al–Sb": 2.588}, "band_gap_eV": {"HSE06": 1.774, "HSE06 with spin–orbit coupling": 1.666}, "HSE06_valleys_above_conduction_edge_eV": {"X": [0.05, 0.01, 0.0], "Δ": [0.17, 0.17, 0.13], "L": [0.94, 0.9, 0.84, 0.8], "Γ": [0.96]}, "splitting_of_top_two_valence_bands_from_its_parents_under_this_strain_eV": 0.057, "small_cells_own_highest_level_above_the_valence_edge_eV": 0.048, "structure_before_relaxing": {"cell_A": [[7.992, 0.0, 0.0], [0.0, 11.302, 0.0], [0.0, 0.0, 8.08]], "symbols": ["Al", "As", "Al", "As", "Al", "As", "Al", "As", "Al", "As", "Al", "As", "Al", "As", "Al", "As", "Al", "P", "Al", "As", "Al", "P", "Al", "Sb", "Al", "P", "Al", "As", "Al", "Sb", "Al", "As"], "positions_A": [[0.0, 0.0, 1.01], [0.0, 1.413, 3.03], [1.998, 2.826, 3.03], [1.998, 4.238, 1.01], [0.0, 0.0, 5.05], [0.0, 1.413, 7.07], [1.998, 2.826, 7.07], [1.998, 4.238, 5.05], [0.0, 5.651, 1.01], [0.0, 7.064, 3.03], [1.998, 8.476, 3.03], [1.998, 9.889, 1.01], [0.0, 5.651, 5.05], [0.0, 7.064, 7.07], [1.998, 8.476, 7.07], [1.998, 9.889, 5.05], [3.996, 0.0, 1.01], [3.996, 1.413, 3.03], [5.994, 2.826, 3.03], [5.994, 4.238, 1.01], [3.996, 0.0, 5.05], [3.996, 1.413, 7.07], [5.994, 2.826, 7.07], [5.994, 4.238, 5.05], [3.996, 5.651, 1.01], [3.996, 7.064, 3.03], [5.994, 8.476, 3.03], [5.994, 9.889, 1.01], [3.996, 5.651, 5.05], [3.996, 7.064, 7.07], [5.994, 8.476, 7.07], [5.994, 9.889, 5.05]]}, "structure_after_relaxing": {"cell_A": [[7.992, 0.0, 0.0], [0.0, 11.302, 0.0], [0.0, 0.0, 8.08]], "symbols": ["Al", "As", "Al", "As", "Al", "As", "Al", "As", "Al", "As", "Al", "As", "Al", "As", "Al", "As", "Al", "P", "Al", "As", "Al", "P", "Al", "Sb", "Al", "P", "Al", "As", "Al", "Sb", "Al", "As"], "positions_A": [[0.013, -0.005, 1.031], [0.019, 1.383, 3.015], [2.029, 2.768, 3.024], [2.002, 4.192, 1.033], [0.0, 0.017, 5.029], [0.017, 1.385, 7.085], [2.05, 2.798, 7.077], [1.998, 4.184, 5.028], [0.007, 5.632, 1.021], [0.015, 7.089, 3.012], [2.038, 8.484, 3.012], [2.006, 9.926, 1.038], [0.1, 5.721, 5.048], [0.02, 7.084, 7.094], [1.916, 8.604, 7.083], [2.006, 9.926, 5.021], [3.979, 0.052, 1.011], [3.975, 1.374, 3.015], [5.959, 2.684, 2.941], [5.992, 4.196, 1.038], [3.995, 0.072, 5.051], [3.975, 1.376, 7.088], [5.938, 2.717, 7.17], [5.992, 4.198, 5.036], [3.993, 5.604, 1.149], [3.979, 7.099, 3.0], [5.952, 8.464, 3.029], [5.985, 9.925, 1.037], [3.893, 5.694, 4.893], [3.987, 7.075, 7.084], [6.084, 8.582, 7.069], [5.986, 9.926, 5.021]]}}, "superlattice_before_relaxing": {"cell_A": [[7.992, 0.0, 0.0], [0.0, 11.302, 0.0], [0.0, 0.0, 32.439]], "symbols": ["Hg", "S", "Zn", "S", "Hg", "S", "Cd", "Te", "Zn", "Te", "Hg", "S", "Hg", "S", "Cd", "S", "Zn", "S", "Zn", "S", "Cd", "S", "Zn", "S", "Zn", "S", "Zn", "S", "Zn", "S", "Hg", "S", "Hg", "S", "Zn", "S", "Hg", "S", "Cd", "Te", "Zn", "Te", "Hg", "S", "Hg", "S", "Cd", "S", "Zn", "S", "Zn", "S", "Cd", "S", "Zn", "S", "Zn", "S", "Zn", "S", "Zn", "S", "Hg", "S", "Al", "As", "Al", "As", "Al", "As", "Al", "As", "Al", "As", "Al", "As", "Al", "As", "Al", "As", "Al", "P", "Al", "As", "Al", "P", "Al", "Sb", "Al", "P", "Al", "As", "Al", "Sb", "Al", "As", "Al", "As", "Al", "As", "Al", "As", "Al", "As", "Al", "As", "Al", "As", "Al", "As", "Al", "As", "Al", "P", "Al", "As", "Al", "P", "Al", "Sb", "Al", "P", "Al", "As", "Al", "Sb", "Al", "As"], "positions_A": [[7.936, 11.206, 1.052], [7.961, 1.656, 2.951], [2.015, 2.799, 2.835], [2.036, 4.344, 1.1], [7.951, 0.135, 4.977], [7.814, 1.475, 7.153], [2.01, 2.689, 7.341], [2.131, 4.136, 5.02], [7.967, 5.458, 0.907], [7.868, 7.111, 2.896], [2.205, 8.504, 3.1], [2.171, 10.03, 1.007], [7.837, 5.616, 5.181], [7.98, 6.986, 7.3], [2.073, 8.411, 7.178], [2.028, 9.961, 5.171], [4.032, 0.11, 1.041], [4.013, 1.542, 2.874], [5.961, 2.898, 2.981], [5.984, 4.194, 0.981], [4.011, 0.211, 5.041], [4.158, 1.387, 7.269], [5.952, 2.862, 7.16], [5.852, 4.016, 5.091], [4.07, 5.589, 1.036], [4.177, 6.892, 3.048], [5.776, 8.581, 3.045], [5.779, 9.909, 1.153], [4.196, 5.661, 5.075], [4.034, 6.799, 7.139], [5.936, 8.519, 7.15], [5.923, 9.843, 4.976], [7.936, 11.206, 9.191], [7.961, 1.656, 11.09], [2.015, 2.799, 10.975], [2.036, 4.344, 9.239], [7.951, 0.135, 13.116], [7.814, 1.475, 15.293], [2.01, 2.689, 15.48], [2.131, 4.136, 13.159], [7.967, 5.458, 9.047], [7.868, 7.111, 11.036], [2.205, 8.504, 11.239], [2.171, 10.03, 9.146], [7.837, 5.616, 13.32], [7.98, 6.986, 15.439], [2.073, 8.411, 15.317], [2.028, 9.961, 13.31], [4.032, 0.11, 9.18], [4.013, 1.542, 11.013], [5.961, 2.898, 11.12], [5.984, 4.194, 9.12], [4.011, 0.211, 13.18], [4.158, 1.387, 15.408], [5.952, 2.862, 15.299], [5.852, 4.016, 13.23], [4.07, 5.589, 9.175], [4.177, 6.892, 11.187], [5.776, 8.581, 11.184], [5.779, 9.909, 9.292], [4.196, 5.661, 13.215], [4.034, 6.799, 15.278], [5.936, 8.519, 15.289], [5.923, 9.843, 13.115], [0.013, 11.297, 17.309], [0.019, 1.383, 19.294], [2.029, 2.768, 19.303], [2.002, 4.192, 17.311], [0.0, 0.017, 21.308], [0.017, 1.385, 23.364], [2.05, 2.798, 23.356], [1.998, 4.184, 21.307], [0.007, 5.632, 17.3], [0.015, 7.089, 19.291], [2.038, 8.484, 19.291], [2.006, 9.926, 17.316], [0.1, 5.721, 21.327], [0.02, 7.084, 23.372], [1.916, 8.604, 23.361], [2.006, 9.926, 21.3], [3.979, 0.052, 17.29], [3.975, 1.374, 19.294], [5.959, 2.684, 19.22], [5.992, 4.196, 17.316], [3.995, 0.072, 21.33], [3.975, 1.376, 23.367], [5.938, 2.717, 23.449], [5.992, 4.198, 21.314], [3.993, 5.604, 17.427], [3.979, 7.099, 19.278], [5.952, 8.464, 19.307], [5.985, 9.925, 17.315], [3.893, 5.694, 21.172], [3.987, 7.075, 23.362], [6.084, 8.582, 23.347], [5.986, 9.926, 21.3], [0.013, 11.297, 25.389], [0.019, 1.383, 27.374], [2.029, 2.768, 27.383], [2.002, 4.192, 25.391], [0.0, 0.017, 29.388], [0.017, 1.385, 31.444], [2.05, 2.798, 31.436], [1.998, 4.184, 29.387], [0.007, 5.632, 25.38], [0.015, 7.089, 27.371], [2.038, 8.484, 27.371], [2.006, 9.926, 25.397], [0.1, 5.721, 29.407], [0.02, 7.084, 31.453], [1.916, 8.604, 31.442], [2.006, 9.926, 29.38], [3.979, 0.052, 25.37], [3.975, 1.374, 27.374], [5.959, 2.684, 27.3], [5.992, 4.196, 25.397], [3.995, 0.072, 29.41], [3.975, 1.376, 31.447], [5.938, 2.717, 31.529], [5.992, 4.198, 29.395], [3.993, 5.604, 25.507], [3.979, 7.099, 27.358], [5.952, 8.464, 27.388], [5.985, 9.925, 25.395], [3.893, 5.694, 29.252], [3.987, 7.075, 31.442], [6.084, 8.582, 31.427], [5.986, 9.926, 29.38]]}, "superlattice_after_relaxing": {"cell_A": [[7.992, 0.0, 0.0], [0.0, 11.302, 0.0], [0.0, 0.0, 32.439]], "symbols": ["Hg", "S", "Zn", "S", "Hg", "S", "Cd", "Te", "Zn", "Te", "Hg", "S", "Hg", "S", "Cd", "S", "Zn", "S", "Zn", "S", "Cd", "S", "Zn", "S", "Zn", "S", "Zn", "S", "Zn", "S", "Hg", "S", "Hg", "S", "Zn", "S", "Hg", "S", "Cd", "Te", "Zn", "Te", "Hg", "S", "Hg", "S", "Cd", "S", "Zn", "S", "Zn", "S", "Cd", "S", "Zn", "S", "Zn", "S", "Zn", "S", "Zn", "S", "Hg", "S", "Al", "As", "Al", "As", "Al", "As", "Al", "As", "Al", "As", "Al", "As", "Al", "As", "Al", "As", "Al", "P", "Al", "As", "Al", "P", "Al", "Sb", "Al", "P", "Al", "As", "Al", "Sb", "Al", "As", "Al", "As", "Al", "As", "Al", "As", "Al", "As", "Al", "As", "Al", "As", "Al", "As", "Al", "As", "Al", "P", "Al", "As", "Al", "P", "Al", "Sb", "Al", "P", "Al", "As", "Al", "Sb", "Al", "As"], "positions_A": [[7.936, 11.396, 0.797], [7.952, 1.478, 2.984], [2.01, 2.582, 2.748], [2.012, 4.104, 0.925], [7.973, -0.046, 4.999], [7.835, 1.323, 7.151], [2.026, 2.566, 7.258], [2.146, 3.988, 4.909], [7.984, 5.441, 0.735], [7.86, 6.922, 2.86], [2.184, 8.33, 3.028], [2.112, 9.949, 0.982], [7.853, 5.463, 5.18], [7.98, 6.83, 7.299], [2.066, 8.266, 7.152], [2.046, 9.781, 5.12], [4.001, 0.046, 0.824], [4.023, 1.353, 2.803], [5.963, 2.715, 3.044], [5.996, 4.068, 1.057], [4.021, 0.043, 4.994], [4.155, 1.22, 7.235], [5.955, 2.684, 7.158], [5.853, 3.87, 5.113], [4.033, 5.476, 1.133], [4.191, 6.764, 3.119], [5.797, 8.458, 2.921], [5.842, 9.841, 1.012], [4.202, 5.521, 5.126], [4.028, 6.654, 7.16], [5.936, 8.37, 7.082], [5.936, 9.678, 4.897], [7.941, 11.084, 9.215], [7.965, 1.507, 11.124], [2.02, 2.653, 10.957], [2.035, 4.177, 9.205], [7.938, -0.067, 13.127], [7.831, 1.3, 15.377], [1.98, 2.691, 15.601], [2.141, 3.962, 13.166], [7.966, 5.317, 9.065], [7.867, 6.922, 11.097], [2.195, 8.338, 11.189], [2.168, 9.88, 9.117], [7.854, 5.44, 13.427], [7.941, 6.954, 15.46], [2.051, 8.399, 15.335], [2.044, 9.831, 13.239], [4.038, -0.05, 9.165], [4.016, 1.39, 11.002], [5.963, 2.75, 11.094], [5.989, 4.037, 9.103], [4.018, 0.083, 13.197], [4.133, 1.298, 15.464], [5.965, 2.804, 15.321], [5.856, 3.855, 13.2], [4.071, 5.425, 9.177], [4.182, 6.742, 11.165], [5.791, 8.429, 11.142], [5.796, 9.751, 9.244], [4.2, 5.506, 13.184], [4.044, 6.791, 15.181], [5.884, 8.663, 15.447], [5.902, 9.698, 13.073], [0.006, 11.385, 17.309], [0.026, 1.536, 19.259], [2.034, 2.944, 19.384], [2.019, 4.429, 17.475], [0.004, 0.162, 21.29], [0.015, 1.528, 23.351], [2.052, 2.934, 23.408], [1.999, 4.33, 21.387], [-0.028, 5.724, 17.372], [0.017, 7.227, 19.329], [2.039, 8.635, 19.312], [2.018, 10.041, 17.328], [0.1, 5.857, 21.356], [0.016, 7.222, 23.395], [1.921, 8.733, 23.389], [2.007, 10.062, 21.331], [3.986, 0.137, 17.432], [3.97, 1.538, 19.355], [5.954, 2.842, 19.179], [5.987, 4.301, 17.227], [3.993, 0.213, 21.369], [3.977, 1.517, 23.396], [5.936, 2.863, 23.456], [5.993, 4.333, 21.3], [4.036, 5.759, 17.254], [3.978, 7.228, 19.178], [5.947, 8.556, 19.431], [5.978, 10.069, 17.53], [3.89, 5.826, 21.102], [3.988, 7.194, 23.326], [6.079, 8.715, 23.402], [5.986, 10.072, 21.37], [0.009, 11.431, 25.367], [0.016, 1.501, 27.356], [2.027, 2.894, 27.414], [2.001, 4.327, 25.433], [-0.003, 0.099, 29.343], [0.005, 1.636, 31.244], [2.097, 2.908, 31.395], [2.004, 4.344, 29.395], [0.005, 5.763, 25.389], [0.014, 7.23, 27.362], [2.036, 8.622, 27.402], [2.007, 10.062, 25.422], [0.104, 5.888, 29.399], [0.029, 7.19, 31.463], [1.95, 8.681, 31.527], [2.016, 10.023, 29.448], [3.982, 0.188, 25.387], [3.978, 1.505, 27.384], [5.961, 2.822, 27.346], [5.992, 4.325, 25.424], [3.998, 0.189, 29.395], [3.98, 1.475, 31.404], [5.893, 2.834, 31.547], [5.985, 4.369, 29.441], [3.993, 5.742, 25.503], [3.977, 7.243, 27.36], [5.952, 8.596, 27.433], [5.982, 10.059, 25.443], [3.887, 5.864, 29.27], [3.966, 7.079, 31.568], [6.041, 8.608, 31.499], [5.975, 10.016, 29.465]]}, "run_times": ["r²SCAN+rVV10 relaxation of a strained layer in VASP, 2 runs (32 atoms): 885 to 2,679 s each on 16 vCPUs (AMD EPYC).", "r²SCAN and HSE06 levels of a strained layer in VASP, 2 runs (32 atoms): 468 to 1,113 s each on 16 vCPUs (Intel Xeon).", "r²SCAN levels of a strained layer, without and with spin–orbit coupling, in VASP, 2 runs (32 atoms): 300 to 665 s each on 16 vCPUs (AMD EPYC, Intel Xeon).", "r²SCAN relaxation of the superlattice in VASP (128 atoms): 2,518 s on 60 vCPUs (AMD EPYC)."]}